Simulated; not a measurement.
{"formula": "RbTmSnBr6", "space_group": "P312", "property": "relaxed structure and formation energy", "method": {"name": "r²SCAN+rVV10", "program": "our DFT code"}, "notes": ["A learned potential took the relaxation's first steps, and DFT finished it. No distortion of lower symmetry was looked for, except any that an order of spins or orbitals brings, so the crystal may be unstable against one.", "The values with spin–orbit coupling rest on a further run, with no atom moved. All the others leave it out.", "The hull is built from a list of measured and predicted phases of these elements, in the same method. Most of those were relaxed by a learned potential and then loosely by DFT, which in a few left the potential's cell as it was.", "Our list of phases has no other structure of this formula, so none was compared.", "Tm is calculated as trivalent, with its 4f electrons held in the core, so their moment and levels are left out. Its PAW file is pslibrary's, regenerated with an added f projector that was set by agreement with VASP.", "Holding 4f in the core leaves false steps in formation energy from one lanthanide to the next. The energy above the hull mostly cancels these steps. A frozen 4f shell overstates the lanthanides' contraction. In our r²SCAN tests against measured cells, insulators' volumes were typically 2% too large with Pr or Nd and 1 to 2% too small with Dy to Tm, against 0.5% too large with Y, La or Lu. Tm's empty 4f level may really lie below the conduction band, and narrow the gap.", "The gap in r²SCAN+rVV10 is usually too narrow, unless a real 4f level lies inside it.", "With spin–orbit coupling a gap in r²SCAN+rVV10 is usually too narrow, so it needn't be nearer the real one than the gap without.", "Its values with spin–orbit coupling are our DFT code's without it, plus the changes that VASP finds in r²SCAN, since our DFT code can't add it with our PAW files that hold 4f electrons in the core."], "values": {"formation_energy_eV_per_atom": -1.66, "energy_above_hull_meV_per_atom": 31, "band_gap_eV": 3.75, "gap_is_direct": true, "least_direct_gap_eV": 3.75, "density_g_per_cm3": 4.18, "volume_Å3_per_atom": 37.62, "magnetic_order_without_4f_moments": "none", "formation_energy_with_spin_orbit_eV_per_atom": -1.652, "band_gap_with_spin_orbit_eV": 3.49, "least_direct_gap_with_spin_orbit_eV": 3.49, "dimensions_of_bonding": 3, "is_polar": false, "nearest_neighbours_Å": {"Tm–Br": 2.76, "Sn–Br": 2.96, "Rb–Br": 3.37}, "neighbours": {"Rb": "6 Br at 3.37 Å [RbBr₆ octahedron, angles 85 to 92°]", "Tm": "6 Br at 2.76 Å [TmBr₆ octahedron, angles 86 to 97°]", "Sn": "6 Br at 2.96 Å [SnBr₆ octahedron, angles 78 to 97°]", "Br": "1 Tm at 2.76 Å, 1 Sn at 2.96 Å and 1 Rb at 3.37 Å"}, "lowest_mixture_of_other_formulas": [{"formula": "RbSn2Br5", "space_group": "I4/mcm", "share_of_atoms": 0.444, "formation_energy_eV_per_atom": -1.161, "structure_is_from": "the Materials Project"}, {"formula": "TmBr3", "space_group": "C2/m", "share_of_atoms": 0.333, "formation_energy_eV_per_atom": -2.126, "structure_is_by_analogy": true}, {"formula": "Rb2TmBr5", "space_group": "Pnma", "share_of_atoms": 0.222, "formation_energy_eV_per_atom": -2.103, "structure_is_by_analogy": true}], "energy_above_that_mixture_meV_per_atom": 31}, "structure": {"cell": {"a": 7.476, "c": 6.995}, "sites": [["Rb", "1a", 0, 0, 0], ["Tm", "1d", "1/3", "2/3", 0.5], ["Sn", "1f", "2/3", "1/3", 0.5], ["Br", "6l", 0.0214, 0.3838, 0.2689]], "relaxed_in": "r²SCAN+rVV10", "before_relaxation": {"source": "a calculated one from the Alexandria database", "space_group": "P312", "cell": {"a": 7.561, "c": 7.522}, "sites": [["Rb", "1a", 0, 0, 0], ["Tm", "1d", "1/3", "2/3", 0.5], ["Sn", "1f", "2/3", "1/3", 0.5], ["Br", "6l", 0.0221, 0.3819, 0.284]]}}, "notes_on_the_results": {"notes": ["Through its 6 Br, Tm shares edges with 3 Sn. Through its 6 Br, Sn shares edges with 3 Tm. That count leaves out Rb.", "The formation energy is relative to bcc Rb, hcp Tm (taken without spin, though weak 5d moments would lower that metal by about 25 meV per atom in r²SCAN with 4f frozen), grey Sn and solid Br₂.", "No moments survive from a start with parallel spins.", "The band gap is direct, at a point near k = (0.67, −0.33, 0.22). Here k is in the reciprocal axes of the conventional cell.", "In VASP's r²SCAN, the gap with spin–orbit coupling is 3.54 eV, against 3.79 eV without it. Its band edges weren't searched for again with spin–orbit coupling, so its gap with that may be too wide."], "on_the_method": {"known_error": "On compounds with a large volume per atom in our tests, it missed measured formation enthalpies by 0.06 eV per atom and volumes by 1.7% on average. Its competing phases and elements may have used any of our builds. Put on one zero, their energies agreed within 0.13 meV per atom in nine of ten, but about one magnetic run in fifty ended in another state."}}, "run_times": {"relaxation_and_ground_state": ["The learned potential PET-OMat, first guess at the structure, which DFT may not use (9 atoms): 6 s on 4 vCPUs (Intel Xeon).", "Our DFT code, r²SCAN+rVV10 single point (9 atoms, 3×3×3 k-mesh, spin-polarised): 20 s on 4 vCPUs (Intel Xeon).", "Our DFT code, r²SCAN+rVV10 relaxation, 2 runs (9 atoms): 13 s (36 k-points, 2 steps) and 27 s (3×3×3 k-mesh, 7 steps) on 4 vCPUs (Intel Xeon).", "Our DFT code, r²SCAN+rVV10 relaxation (9 atoms, 150 k-points, 2 steps): 16 s on 16 vCPUs (Intel Xeon).", "Our DFT code, r²SCAN+rVV10 single point with band energies, 3 runs (9 atoms, 36 k-points): from 11 s (bands at 7 k-points) to 30 s (bands at 34 k-points) on 4 vCPUs (Intel Xeon), summing to 61 s."]}}